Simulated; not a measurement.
{"reaction": "AlH2(OMe) → AlH(OMe) + H", "what": "Loss of H from dihydrido(methoxo)aluminium as a radical, in the gas", "ligands": {"OMe": "methoxo"}, "about": "Each species is calculated as one uncharged molecule in vacuum, in its lowest form found, whatever its form in a real solid, liquid or vapour. Molecules are chosen to fill series, and some have never been made.", "series": ["Loss of H from MH2(OMe) as a radical, in the gas", "Loss of X from Al(OMe)X2 as a radical, in the gas", "Loss of H from AlH2Z as a radical, in the gas"], "method": {"program": "The DFT code, in Gaussian basis sets, with all electrons and scalar relativity (X2C).", "structures": "Shapes, conformers and spins were searched with the learned potential OrbMol-v2. The lowest few of each spin were then relaxed in PBE0-D3(BJ), which also gave the harmonic vibrations. That used x2c-TZVPPall on C and H, and the energies' basis on other atoms.", "energies": "Single points on those structures, each with a search for lower electronic states, in x2c-TZVPPall (quadruple zeta from K on) with added diffuse functions, and with no counterpoise correction. Open shells are unrestricted, and so is a singlet where that lowers it. Each species has the spin that is lowest in ωB97M-V, which is the main method. ωB97M(2) is a double hybrid.", "CCSD(T)": "On restricted Hartree–Fock orbitals, in x2c-TZVPPall, plus MP2's change on going to x2c-QZVPPall with added diffuse functions. Hf to Hg instead have cc-pwCVTZ-PP and cc-pwCVQZ-PP, with core potentials. The valence is correlated, with any shells just under it, and the rest is frozen. It isn't extrapolated to a complete basis.", "thermal_terms": "An ideal gas at 1 bar, of rigid rotors with PBE0-D3(BJ)'s unscaled harmonic vibrations. The entropy of modes under about 100 cm⁻¹ is damped by Grimme's formula. Only one conformer counts, so entropies and free energies of floppy molecules are rough. All the methods share these terms, and the spin–orbit shift.", "charges_and_bond_orders": "Intrinsic charges and spin populations come from the DFT code's own form of intrinsic atomic orbitals, and bond orders are Wiberg–Mayer indices in similar orbitals.", "spin_orbit_coupling": "Only degenerate radicals' first-order lowering is counted, from their PBE0 orbitals, or for a free atom from the DFT code's built-in PBE atom."}, "check_against_measurements": "This reaction counts as unchecked, as the check had too few cases like it. On 36 measured main-group bond enthalpies (nearly all to H, halogens or alkyls, and none of them to Ga or In), ωB97M-V is off by a mean of 10 kJ/mol (3.1%), and passes the marks that were set beforehand.", "check_of_the_search": "Of 139 random reactions that were searched again, with 2.5 times the effort and other random starts, 0 of 263 species and 2 of 32 saddles came out over 4 kJ/mol lower. The largest fall in a barrier was 41 kJ/mol (13%). The reaction enthalpies moved by a mean of 0.1 kJ/mol (0.04%). That leaves out 1 whose repeat hadn't ended.", "products_less_reactants": {"enthalpy_at_298_K_kJ_per_mol": {"ωB97M-V": 359.8, "PBE0-D3(BJ)": 332.5, "r²SCAN-D4": 335.8, "ωB97M(2)": 355.5, "CCSD(T)": 355.5}, "agreement": "The 5 values agree on its sign. They span 27 kJ/mol, or 8% of ωB97M-V's.", "its_parts_kJ_per_mol": {"ωB97M-V electronic energy": 374.9, "spin–orbit shift": 0.0, "PBE0-D3(BJ) zero-point energy": -20.8, "heating to 298 K": 5.7}, "PBE0-D3(BJ)_entropy_at_298_K_J_per_mol_K": 117, "ωB97M-V_Gibbs_energy_at_1_bar_kJ_per_mol": {"298 K": 325, "500 K": 301, "700 K": 277}, "D3(BJ)_dispersion's_part_of_PBE0's_value_kJ_per_mol": 0.5}, "the_broken_bond_in_PBE0-D3(BJ)": {"ligand": "H", "distances_Å": {"Al–H": 1.584}, "bond_order": 0.89, "relaxed_force_constant_N_per_m": 211, "ligand's_intrinsic_charge_e": -0.25, "ligand's_Bader_charge_e": -0.74, "electronic_energy_to_part_the_unrelaxed_fragments_kJ_per_mol": 348, "their_relaxation_afterwards_kJ_per_mol": {"the rest": -1, "the ligand": 0}}, "ceilings_on_the_rate": {"method": "A rough ceiling, as no path was searched: the equilibrium constant, times the rate at which the two products would rejoin if every collision of hard spheres 5 Å across did so, and at most kT/h. A barrier to rejoining, a change of spin or the need to line up makes the real rate lower, perhaps by powers of ten. It's the forward rate alone, in the high-pressure limit, so a small molecule at a reactor's pressure can be far slower, and a surface far faster. The rates aren't checked against measurements, and an error of 10 kJ/mol changes one 8-fold at 300 °C. The methods share their entropies, whose error can be tenfold too, and isn't in the spread.", "200 °C": {"log10_of_the_rate_per_s": {"ωB97M-V": -23.0, "PBE0-D3(BJ)": -20.0, "r²SCAN-D4": -20.4, "ωB97M(2)": -22.5, "CCSD(T)": -22.5}, "spread_across_methods_in_powers_of_ten": 3.0, "in_ωB97M-V": {"set_by": "the products' parting", "ΔH_kJ_per_mol": 362, "log10_of_the_prefactor_of_exp(−ΔH/RT)_per_s": 16.9}}, "300 °C": {"log10_of_the_rate_per_s": {"ωB97M-V": -16.1, "PBE0-D3(BJ)": -13.6, "r²SCAN-D4": -13.9, "ωB97M(2)": -15.7, "CCSD(T)": -15.7}, "spread_across_methods_in_powers_of_ten": 2.5, "in_ωB97M-V": {"set_by": "the products' parting", "ΔH_kJ_per_mol": 362, "log10_of_the_prefactor_of_exp(−ΔH/RT)_per_s": 17.0}}, "400 °C": {"log10_of_the_rate_per_s": {"ωB97M-V": -11.2, "PBE0-D3(BJ)": -9.1, "r²SCAN-D4": -9.4, "ωB97M(2)": -10.9, "CCSD(T)": -10.9}, "spread_across_methods_in_powers_of_ten": 2.1, "in_ωB97M-V": {"set_by": "the products' parting", "ΔH_kJ_per_mol": 363, "log10_of_the_prefactor_of_exp(−ΔH/RT)_per_s": 17.0}}}, "species": [{"species": "AlH2(OMe)", "name": "dihydrido(methoxo)aluminium", "formula": "CH5AlO", "spin": "singlet", "starts_relaxed": {"by the learned potential": 24, "by DFT, until clearly higher": 3}, "in_PBE0-D3(BJ)": {"bonds_to_the_centre": [{"ligand": "H", "count": 2, "distances_Å": {"Al–H": 1.584}, "bond_order": 0.89, "relaxed_force_constant_N_per_m": 211, "ligand's_intrinsic_charge_e": -0.25}, {"ligand": "OMe", "count": 1, "distances_Å": {"Al–O": 1.687}, "bond_order": 0.83, "relaxed_force_constant_N_per_m": 405, "ligand's_intrinsic_charge_e": -0.49}], "angles_degrees": {"H–Al–H": [125], "H–Al–O": [116, 118]}, "centre's_charge_e": {"intrinsic": 0.98, "Bader": 2.31}, "dipole_moment_D": 0.88, "highest_filled_level_eV": -8.11, "orbital_gap_eV": 7.05, "zero_point_energy_kJ_per_mol": 144.9, "entropy_at_298_K_J_per_mol_K": 295, "strongest_harmonic_infrared_bands_[cm⁻¹,km/mol]": [[611, 230], [785, 263], [1223, 168], [1921, 145], [1957, 182]], "atoms_Å": "Al 0.000 0.000 0.000; H -0.324 -1.495 0.410; H -0.945 1.235 0.250; C 2.540 -0.486 -1.150; O 1.467 0.324 -0.766; H 2.696 -0.415 -2.231; H 2.381 -1.542 -0.898; H 3.458 -0.153 -0.656"}}, {"species": "AlH(OMe)", "name": "hydrido(methoxo)aluminium", "formula": "CH4AlO", "spin": "doublet", "⟨S²⟩_in_ωB97M-V": 0.752, "starts_relaxed": {"by the learned potential": 32, "by DFT, until clearly higher": 4}, "in_PBE0-D3(BJ)": {"bonds_to_the_centre": [{"ligand": "H", "count": 1, "distances_Å": {"Al–H": 1.604}, "bond_order": 0.92, "relaxed_force_constant_N_per_m": 185, "ligand's_intrinsic_charge_e": -0.21}, {"ligand": "OMe", "count": 1, "distances_Å": {"Al–O": 1.689}, "bond_order": 0.89, "relaxed_force_constant_N_per_m": 382, "ligand's_intrinsic_charge_e": -0.48}], "angles_degrees": {"H–Al–O": [114]}, "centre's_charge_e": {"intrinsic": 0.7, "Bader": 1.53}, "centre's_intrinsic_spin_population": 0.81, "dipole_moment_D": 1.15, "highest_filled_level_eV": -5.57, "orbital_gap_eV": 3.37, "zero_point_energy_kJ_per_mol": 124.1, "entropy_at_298_K_J_per_mol_K": 298, "strongest_harmonic_infrared_bands_[cm⁻¹,km/mol]": [[564, 84], [698, 72], [1225, 230], [1797, 197], [3007, 93]], "atoms_Å": "Al 0.000 0.000 0.000; H -1.469 0.605 0.215; C 2.364 1.036 -1.299; O 1.045 1.025 -0.843; H 2.904 1.879 -0.861; H 2.383 1.151 -2.387; H 2.903 0.116 -1.045"}}, {"species": "H", "name": "hydrogen atom", "formula": "H", "smiles": "[H]", "spin": "doublet", "⟨S²⟩_in_ωB97M-V": 0.75}], "run_times": ["search over shapes, conformers and spins, with the learned potential OrbMol-v2, 2 runs (7 to 8 atoms): 32 to 39 s each on 4 vCPUs (AMD EPYC).", "PBE0-D3(BJ) relaxations and vibrations, in the DFT code, 3 runs (1 to 8 atoms): 4 to 129 s each on 4 vCPUs (AMD EPYC, Intel Xeon).", "single points in four functionals, with PBE0's charges and bond orders, in the DFT code, 3 runs (1 to 8 atoms): 7 to 45 s each on 4 vCPUs (AMD EPYC, Intel Xeon).", "CCSD(T) in a triple-zeta basis, and MP2 in a quadruple-zeta one, in the DFT code, 2 runs (7 to 8 atoms): 11 to 20 s each on 8 vCPUs (AMD EPYC).", "CCSD(T) in a triple-zeta basis, and MP2 in a quadruple-zeta one, in the DFT code (1 atoms): 2 s on 4 vCPUs (AMD EPYC).", "PBE0-D3(BJ) single points of the two unrelaxed fragments, in the DFT code (7 atoms): 8 s on 4 vCPUs (AMD EPYC)."]}